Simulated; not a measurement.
{"series": "A free film of monoclinic (P2₁/c) Hf0.5Zr0.5O2 with (-111) faces, 5 layers of cations thick, at its crystal's own lattice, with n × (O replaced by 2 F) on each face of the cell", "what_changes": "the number n", "about": "These values are gathered from the members' own records, and the series may have further members that aren't given here. A pair of members is compared in the methods that have both. The methods disagree on it if two put it in opposite orders, each by more than any stated margin, and it's otherwise too close to tell if one is within that margin. Signs are counted likewise. A percentage is null where the mean size is within the margin. Agreement between methods doesn't show that they're right.", "quantities": [{"quantity": "the mean surface energy of its two faces, against free HF and H2O at 0 K, in J/m²", "methods_and_checks": ["Single points, in VASP unless another code is named, on r²SCAN+rVV10 structures that the learned potential PET-MAD searched, at 0 K with static nuclei. One-shot HSE06 is HSE06's energy and levels on r²SCAN+rVV10's orbitals, without self-consistency. It hasn't been checked against measurements. A search with twice the effort, from another seed, found a lower form, by over 0.02 J/m², in 3 of 34 films with an ending or moved ions that keep their phase. The largest gain was 0.09 J/m², or 8% of their mean surface energy. The records give the forms so found, but a film with no such start may have missed as much."], "members": [{"member": "n = 1", "r²SCAN+rVV10": 0.491, "r²SCAN": 0.301, "PBEsol": 0.319, "LDA": 0.418, "one-shot HSE06": 0.285}, {"member": "n = 2", "r²SCAN+rVV10": -0.143, "r²SCAN": -0.319, "PBEsol": -0.23, "LDA": -0.237, "one-shot HSE06": -0.287}, {"member": "n = 4", "r²SCAN+rVV10": -1.113, "r²SCAN": -1.223, "PBEsol": -0.968, "LDA": -1.212, "one-shot HSE06": -0.977}], "agreement": {"margin": 0.02, "all methods": {"on_each_member's_sign": {"agree": 3, "disagree": 0}, "on_each_pair's_order": {"agree": 3, "disagree": 0}}, "r²SCAN against r²SCAN+rVV10": {"on_each_member's_sign": {"agree": 3, "disagree": 0}, "on_each_pair's_order": {"agree": 3, "disagree": 0}, "mean_difference": -0.159, "mean_absolute_difference_as_percent_of_the_mean_size": 27.2, "mean_absolute_difference_in_changes_between_members_as_percent_of_their_mean_size": 5.0}, "PBEsol against r²SCAN+rVV10": {"on_each_member's_sign": {"agree": 3, "disagree": 0}, "on_each_pair's_order": {"agree": 3, "disagree": 0}, "mean_difference": -0.038, "mean_absolute_difference_as_percent_of_the_mean_size": 23.1, "mean_absolute_difference_in_changes_between_members_as_percent_of_their_mean_size": 19.8}, "LDA against r²SCAN+rVV10": {"on_each_member's_sign": {"agree": 3, "disagree": 0}, "on_each_pair's_order": {"agree": 3, "disagree": 0}, "mean_difference": -0.0887, "mean_absolute_difference_as_percent_of_the_mean_size": 15.2, "mean_absolute_difference_in_changes_between_members_as_percent_of_their_mean_size": 1.6}, "one-shot HSE06 against r²SCAN+rVV10": {"on_each_member's_sign": {"agree": 3, "disagree": 0}, "on_each_pair's_order": {"agree": 3, "disagree": 0}, "mean_difference": -0.0713, "mean_absolute_difference_as_percent_of_the_mean_size": 27.8, "mean_absolute_difference_in_changes_between_members_as_percent_of_their_mean_size": 21.3}}}, {"quantity": "the film's energy over the compound's usual crystal, against free HF and H2O at 0 K, in meV per cation", "methods_and_checks": ["Single points, in VASP unless another code is named, on r²SCAN+rVV10 structures that the learned potential PET-MAD searched, at 0 K with static nuclei. One-shot HSE06 is HSE06's energy and levels on r²SCAN+rVV10's orbitals, without self-consistency. It hasn't been checked against measurements. A search with twice the effort, from another seed, found a lower form, by over 0.02 J/m², in 3 of 34 films with an ending or moved ions that keep their phase. The largest gain was 0.09 J/m², or 8% of their mean surface energy. The records give the forms so found, but a film with no such start may have missed as much."], "members": [{"member": "n = 1", "r²SCAN+rVV10": 134.7, "r²SCAN": 82.6, "PBEsol": 87.4, "LDA": 114.8, "one-shot HSE06": 78.2}, {"member": "n = 2", "r²SCAN+rVV10": -39.3, "r²SCAN": -87.5, "PBEsol": -63.0, "LDA": -64.9, "one-shot HSE06": -78.6}, {"member": "n = 4", "r²SCAN+rVV10": -305.6, "r²SCAN": -335.7, "PBEsol": -265.6, "LDA": -332.6, "one-shot HSE06": -268.1}], "agreement": {"margin": 3.0, "all methods": {"on_each_member's_sign": {"agree": 3, "disagree": 0}, "on_each_pair's_order": {"agree": 3, "disagree": 0}}, "r²SCAN against r²SCAN+rVV10": {"on_each_member's_sign": {"agree": 3, "disagree": 0}, "on_each_pair's_order": {"agree": 3, "disagree": 0}, "mean_difference": -43.5, "mean_absolute_difference_as_percent_of_the_mean_size": 27.2, "mean_absolute_difference_in_changes_between_members_as_percent_of_their_mean_size": 5.0}, "PBEsol against r²SCAN+rVV10": {"on_each_member's_sign": {"agree": 3, "disagree": 0}, "on_each_pair's_order": {"agree": 3, "disagree": 0}, "mean_difference": -10.3, "mean_absolute_difference_as_percent_of_the_mean_size": 23.1, "mean_absolute_difference_in_changes_between_members_as_percent_of_their_mean_size": 19.8}, "LDA against r²SCAN+rVV10": {"on_each_member's_sign": {"agree": 3, "disagree": 0}, "on_each_pair's_order": {"agree": 3, "disagree": 0}, "mean_difference": -24.2, "mean_absolute_difference_as_percent_of_the_mean_size": 15.1, "mean_absolute_difference_in_changes_between_members_as_percent_of_their_mean_size": 1.6}, "one-shot HSE06 against r²SCAN+rVV10": {"on_each_member's_sign": {"agree": 3, "disagree": 0}, "on_each_pair's_order": {"agree": 3, "disagree": 0}, "mean_difference": -19.4, "mean_absolute_difference_as_percent_of_the_mean_size": 27.8, "mean_absolute_difference_in_changes_between_members_as_percent_of_their_mean_size": 21.3}}}, {"quantity": "the film's gap, in eV", "methods_and_checks": ["Single points, in VASP unless another code is named, on r²SCAN+rVV10 structures that the learned potential PET-MAD searched, at 0 K with static nuclei. One-shot HSE06 is HSE06's energy and levels on r²SCAN+rVV10's orbitals, without self-consistency. The crystals' ionisation energies in HSE06, one-shot or self-consistent, against 9 from photoemission on oxides and GaN: 7% off on average (our mark is 10%), and 3 are too large in size; the changes between them are 71% off (mark 50%), and 24 of 27 go the right way. This missed our marks. A search with twice the effort, from another seed, found a lower form, by over 0.02 J/m², in 3 of 34 films with an ending or moved ions that keep their phase. The largest gain was 0.09 J/m², or 8% of their mean surface energy. The records give the forms so found, but a film with no such start may have missed as much. One-shot gaps are wider than self-consistent ones by 10% in TiO2, 32% in CeO2, and within 5% of them in our other compounds that had both."], "members": [{"member": "n = 1", "r²SCAN+rVV10": 4.41, "one-shot HSE06": 5.59}, {"member": "n = 2", "r²SCAN+rVV10": 4.34, "one-shot HSE06": 5.54}, {"member": "n = 4", "r²SCAN+rVV10": 4.41, "one-shot HSE06": 5.61}], "agreement": {"margin": 0.05, "one-shot HSE06 against r²SCAN+rVV10": {"on_each_member's_sign": {"agree": 3, "disagree": 0}, "on_each_pair's_order": {"agree": 1, "disagree": 0, "too_close_to_tell": 2}, "mean_difference": 1.19, "mean_absolute_difference_as_percent_of_the_mean_size": 27.2, "mean_absolute_difference_in_changes_between_members_as_percent_of_their_mean_size": null}}}, {"quantity": "the crystal's ionisation energy through the film's faces, as their mean, in eV", "methods_and_checks": ["Single points, in VASP unless another code is named, on r²SCAN+rVV10 structures that the learned potential PET-MAD searched, at 0 K with static nuclei. One-shot HSE06 is HSE06's energy and levels on r²SCAN+rVV10's orbitals, without self-consistency. The crystals' ionisation energies in HSE06, one-shot or self-consistent, against 9 from photoemission on oxides and GaN: 7% off on average (our mark is 10%), and 3 are too large in size; the changes between them are 71% off (mark 50%), and 24 of 27 go the right way. This missed our marks. A search with twice the effort, from another seed, found a lower form, by over 0.02 J/m², in 3 of 34 films with an ending or moved ions that keep their phase. The largest gain was 0.09 J/m², or 8% of their mean surface energy. The records give the forms so found, but a film with no such start may have missed as much. One-shot gaps are wider than self-consistent ones by 10% in TiO2, 32% in CeO2, and within 5% of them in our other compounds that had both."], "members": [{"member": "n = 1", "r²SCAN+rVV10": 7.37, "one-shot HSE06": 8.1}, {"member": "n = 2", "r²SCAN+rVV10": 8.71, "one-shot HSE06": 9.44}, {"member": "n = 4", "r²SCAN+rVV10": 9.59, "one-shot HSE06": 10.32}], "agreement": {"margin": 0.05, "one-shot HSE06 against r²SCAN+rVV10": {"on_each_member's_sign": {"agree": 3, "disagree": 0}, "on_each_pair's_order": {"agree": 3, "disagree": 0}, "mean_difference": 0.73, "mean_absolute_difference_as_percent_of_the_mean_size": 8.5, "mean_absolute_difference_in_changes_between_members_as_percent_of_their_mean_size": 0.0}}}, {"quantity": "the energy of the change from the bare film, against free HF and H2O at 0 K, in eV for each (O replaced by 2 F)", "methods_and_checks": ["Single points, in VASP unless another code is named, on r²SCAN+rVV10 structures that the learned potential PET-MAD searched, at 0 K with static nuclei. One-shot HSE06 is HSE06's energy and levels on r²SCAN+rVV10's orbitals, without self-consistency. It hasn't been checked against measurements. A search with twice the effort, from another seed, found a lower form, by over 0.02 J/m², in 3 of 34 films with an ending or moved ions that keep their phase. The largest gain was 0.09 J/m², or 8% of their mean surface energy. The records give the forms so found, but a film with no such start may have missed as much."], "members": [{"member": "n = 1", "r²SCAN+rVV10": -2.574, "r²SCAN": -2.457, "PBEsol": -2.218, "LDA": -2.534, "one-shot HSE06": -2.187}, {"member": "n = 2", "r²SCAN+rVV10": -2.157, "r²SCAN": -2.079, "PBEsol": -1.861, "LDA": -2.166, "one-shot HSE06": -1.878}, {"member": "n = 4", "r²SCAN+rVV10": -1.744, "r²SCAN": -1.66, "PBEsol": -1.437, "LDA": -1.752, "one-shot HSE06": -1.413}], "agreement": {"margin": 0.03, "all methods": {"on_each_member's_sign": {"agree": 3, "disagree": 0}, "on_each_pair's_order": {"agree": 3, "disagree": 0}}, "r²SCAN against r²SCAN+rVV10": {"on_each_member's_sign": {"agree": 3, "disagree": 0}, "on_each_pair's_order": {"agree": 3, "disagree": 0}, "mean_difference": 0.093, "mean_absolute_difference_as_percent_of_the_mean_size": 4.3, "mean_absolute_difference_in_changes_between_members_as_percent_of_their_mean_size": 4.7}, "PBEsol against r²SCAN+rVV10": {"on_each_member's_sign": {"agree": 3, "disagree": 0}, "on_each_pair's_order": {"agree": 3, "disagree": 0}, "mean_difference": 0.32, "mean_absolute_difference_as_percent_of_the_mean_size": 14.8, "mean_absolute_difference_in_changes_between_members_as_percent_of_their_mean_size": 7.2}, "LDA against r²SCAN+rVV10": {"on_each_member's_sign": {"agree": 3, "disagree": 0}, "on_each_pair's_order": {"agree": 3, "disagree": 0}, "mean_difference": 0.00767, "mean_absolute_difference_as_percent_of_the_mean_size": 0.9, "mean_absolute_difference_in_changes_between_members_as_percent_of_their_mean_size": 5.9}, "one-shot HSE06 against r²SCAN+rVV10": {"on_each_member's_sign": {"agree": 3, "disagree": 0}, "on_each_pair's_order": {"agree": 3, "disagree": 0}, "mean_difference": 0.332, "mean_absolute_difference_as_percent_of_the_mean_size": 15.4, "mean_absolute_difference_in_changes_between_members_as_percent_of_their_mean_size": 13.0}}}, {"quantity": "the mean surface stress, in N/m", "methods_and_checks": ["Single points, in VASP unless another code is named, on r²SCAN+rVV10 structures that the learned potential PET-MAD searched, at 0 K with static nuclei. One-shot HSE06 is HSE06's energy and levels on r²SCAN+rVV10's orbitals, without self-consistency. It hasn't been checked against measurements. A search with twice the effort, from another seed, found a lower form, by over 0.02 J/m², in 3 of 34 films with an ending or moved ions that keep their phase. The largest gain was 0.09 J/m², or 8% of their mean surface energy. The records give the forms so found, but a film with no such start may have missed as much."], "members": [{"member": "n = 1", "r²SCAN+rVV10": 3.15}, {"member": "n = 2", "r²SCAN+rVV10": -0.28}, {"member": "n = 4", "r²SCAN+rVV10": -0.86}]}]}